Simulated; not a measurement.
{"formula": "Mn5W(PO4)6", "space_group": "P1", "property": "relaxed structure and formation energy", "method": {"name": "r²SCAN+U (U = 1.7 eV on Mn and 3 eV on W)", "program": "dft", "known_error": "On oxides and halides with a U in our tests, it missed measured formation enthalpies by 0.03 eV per atom and volumes by 1% on average. Its competing phases and elements may have used any of our builds. Put on one zero, their energies agreed within 0.13 meV per atom in nine of ten, but about one magnetic run in fifty ended in another state."}, "notes": ["A learned potential took the relaxation's first steps, and DFT finished it. No distortion of lower symmetry was looked for, except any that an order of spins or orbitals brings, so the crystal may be unstable against one.", "The values with spin–orbit coupling rest on a further run, with no atom moved and the spins started along c. All the others leave it out.", "The hull is built from a list of measured and predicted phases of these elements, in the same method. Most of those were relaxed by a learned potential and then loosely by DFT, which in a few left the potential's cell as it was.", "The energies of the metals with a U, and of O₂, F₂ and Cl₂, each have a shift that is fitted to measured formation enthalpies.", "A label such as Mn1 counts that element's sites, in the structure's order.", "The formation energy is relative to Mn's fitted energy, W's fitted energy, black P (measured enthalpies usually start from red P or else from white P, which lies higher) and O₂'s fitted energy.", "The formation energy isn't corrected for spin–orbit coupling.", "In our tests on oxides of divalent Mn or Ni, the gap in r²SCAN with a U was mostly too narrow, by up to 1.8 eV.", "r²SCAN+U can choose the wrong magnetic order, or give one to a crystal that really has none.", "With a U, an order of the d orbitals can distort a crystal far more than it really does."], "caution": "Some of these results are doubtful; see the notes after them.", "structure": {"cell": {"a": 8.543, "b": 8.557, "c": 8.663, "alpha": 91.52, "beta": 118.24, "gamma": 119.57}, "sites": [["Mn", "1a", 0, 0, 0], ["Mn", "1a", 0.005, 0.5147, 0.5007], ["Mn", "1a", 0.4213, 0.7986, 0.2083], ["Mn", "1a", 0.7117, 0.6563, 0.3531], ["Mn", "1a", 0.7505, 0.1722, 0.8887], ["W", "1a", 0.4192, 0.2967, 0.7107], ["P", "1a", 0.205, 0.8932, 0.3985], ["P", "1a", 0.2148, 0.4027, 0.3154], ["P", "1a", 0.497, 0.1967, 0.1037], ["P", "1a", 0.5157, 0.7097, 0.9047], ["P", "1a", 0.9128, 0.1213, 0.605], ["P", "1a", 0.92, 0.6056, 0.808], ["O", "1a", 0.0284, 0.7274, 0.4149], ["O", "1a", 0.0479, 0.2379, 0.1273], ["O", "1a", 0.0916, 0.4622, 0.3503], ["O", "1a", 0.0933, 0.9537, 0.247], ["O", "1a", 0.1051, 0.6119, 0.9647], ["O", "1a", 0.1607, 0.1939, 0.6923], ["O", "1a", 0.2667, 0.1373, 0.0258], ["O", "1a", 0.307, 0.3248, 0.4757], ["O", "1a", 0.3074, 0.6765, 0.7559], ["O", "1a", 0.3489, 0.0596, 0.5947], ["O", "1a", 0.3602, 0.8611, 0.3964], ["O", "1a", 0.4094, 0.5591, 0.322], ["O", "1a", 0.5265, 0.5435, 0.8333], ["O", "1a", 0.5334, 0.0442, 0.1399], ["O", "1a", 0.5379, 0.2405, 0.9391], ["O", "1a", 0.5483, 0.6996, 0.0907], ["O", "1a", 0.6579, 0.388, 0.2594], ["O", "1a", 0.7052, 0.9004, 0.9263], ["O", "1a", 0.7084, 0.4028, 0.7622], ["O", "1a", 0.7781, 0.9305, 0.4569], ["O", "1a", 0.8814, 0.112, 0.7639], ["O", "1a", 0.8929, 0.7614, 0.847], ["O", "1a", 0.8946, 0.2739, 0.5323], ["O", "1a", 0.8975, 0.5929, 0.6201]], "relaxed_in": "r²SCAN+U (U = 1.7 eV on Mn and 3 eV on W)", "before_relaxation": {"source": "a calculated one from the Materials Project", "space_group": "R3", "cell": {"a": 8.769, "c": 21.438}, "sites": [["Mn", "3a", 0, 0, 0], ["Mn", "3a", 0, 0, 0.1392], ["Mn", "3a", 0, 0, 0.3455], ["Mn", "3a", 0, 0, 0.491], ["Mn", "3a", 0, 0, 0.6356], ["W", "3a", 0, 0, 0.8472], ["P", "9b", 0.0063, 0.7081, 0.2404], ["P", "9b", 0.0375, 0.3701, 0.4061], ["O", "9b", 0.0036, 0.7993, 0.1806], ["O", "9b", 0.0074, 0.8319, 0.9069], ["O", "9b", 0.0134, 0.1886, 0.7986], ["O", "9b", 0.0262, 0.1936, 0.4195], ["O", "9b", 0.1297, 0.678, 0.9675], ["O", "9b", 0.1383, 0.4649, 0.348], ["O", "9b", 0.1644, 0.6761, 0.2351], ["O", "9b", 0.1678, 0.4786, 0.7368]]}}, "values": {"formation_energy_eV_per_atom": -2.334, "energy_above_hull_meV_per_atom": 54, "band_gap_eV": 0.4, "gap_is_direct": false, "least_direct_gap_eV": 1.07, "density_g_per_cm3": 3.74, "volume_Å3_per_atom": 12.68, "magnetic_order": "ferrimagnetic", "kind_of_order_is_decided_in_this_method": false, "net_moment_μB_per_formula_unit": 3.0, "band_gap_with_spin_orbit_eV": 0.4, "dimensions_of_bonding": 3, "is_polar": true, "nearest_neighbours_Å": {"P–O": 1.49, "W–O": 1.85, "Mn–O": 1.87}, "neighbours": {"Mn1": "6 O (5 at 1.87 to 2.04 and 1 at 2.29 Å) [MnO₆ octahedron, uneven bonds, angles 76 to 100°]", "Mn2": "6 O at 1.89 to 2.28 Å [MnO₆ octahedron, uneven bonds, angles 77 to 99°]", "Mn3": "6 O at 2.06 to 2.34 Å [MnO₆ octahedron, uneven bonds, angles 75 to 104°]", "Mn4": "6 O at 2.15 to 2.37 Å", "Mn5": "6 O (5 at 2.09 to 2.38 and 1 at 2.74 Å) [1 more O at 3.24 Å]", "W": "6 O at 1.85 to 1.96 Å [WO₆ octahedron, angles 82 to 95°]", "P1, P2, P3, P4, P5 and P6": "4 O at 1.49 to 1.63 Å", "O1, O18 and O24": "1 P at 1.54 to 1.55 Å and 2 Mn (1 at 1.94 to 1.96 and 1 at 2.22 to 2.37 Å)", "O2, O12, O16, O17, O20 and O21": "1 P at 1.51 to 1.54 Å and 2 Mn at 2.04 to 2.34 Å", "O3, O4, O5, O9, O11, O14, O22 and O23": "1 P at 1.49 to 1.52 Å and 1 Mn at 1.89 to 2.11 Å (P–O–Mn 139 to 155°)", "O6, O8 and O13": "1 P at 1.59 to 1.61 Å and 1 W at 1.85 to 1.88 Å (P–O–W 157 to 160°)", "O7": "1 P at 1.52 Å and 1 Mn at 1.87 Å (P–O–Mn 154°)", "O10": "1 P at 1.61 Å, 1 W at 1.90 Å (P–O–W 144°) and 1 Mn at 2.74 Å", "O15 and O19": "1 P at 1.62 to 1.63 Å, 1 W at 1.95 to 1.96 Å (P–O–W 140°) and 1 Mn at 2.37 to 2.38 Å"}, "shortest_distances_of_other_pairs_Å": {"Mn–Mn": 2.98, "Mn–W": 3.23}, "lowest_mixture_of_other_formulas": [{"formula": "Mn7(P2O7)4", "space_group": "C222_1", "share_of_atoms": 0.717, "formation_energy_eV_per_atom": -2.424, "structure_is_from": "the Materials Project"}, {"formula": "MnPO4", "space_group": "P2_1/c", "share_of_atoms": 0.133, "formation_energy_eV_per_atom": -2.34, "structure_is_by_analogy": true}, {"formula": "W2O3(PO4)2", "space_group": "Pnma", "share_of_atoms": 0.083, "formation_energy_eV_per_atom": -2.304, "structure_is_from": "the Materials Project"}, {"formula": "WO3", "space_group": "Pbcn", "share_of_atoms": 0.067, "formation_energy_eV_per_atom": -2.2, "structure_is_from": "the Materials Project"}], "energy_above_that_mixture_meV_per_atom": 54}, "notes_on_the_results": {"notes": ["The lowest orders lie so close that the rougher and the final runs rank them differently, so the kind of order isn't decided.", "The crystal's relaxation began in space group R3 with 36 atoms in the primitive cell, and didn't keep that symmetry.", "Through their 6 O, Mn1 to Mn3 each share a face with 1 Mn, and corners with 6 P. Through its 6 O, Mn4 shares faces with 2 Mn, and corners with 6 P. Through its 6 O, Mn5 shares faces with 1 Mn and 1 W, and corners with 6 P. Through its 6 O, W shares a face with 1 Mn, and corners with 6 P. Through its 4 O, each P shares corners with 5 Mn and 1 W.", "No other structure of this formula was found to lie lower.", "Occupations of the d shells' natural orbitals, out of 1 for each spin, with U = 1.7 eV on Mn and 3 eV on W: Mn5, majority 1.00 × 2, 0.99 × 3 and minority 0.07, 0.06, 0.02 × 3; Mn1, majority 0.99 × 3, 0.98, 0.40 and minority 0.21, 0.14, 0.09, 0.07, 0.06; Mn3, majority 1.00 × 2, 0.99 × 3 and minority 0.08, 0.07, 0.03, 0.02 × 2; Mn4, majority 1.00 × 2, 0.99 × 3 and minority 0.08, 0.06, 0.02 × 3. Other sites are left out.", "The electrons with a U may settle in several states, and this is the lowest that a search found in this cell. The orbitals with a U have less symmetry than the starting structure, and the atoms were free to follow.", "The band gap runs from the top of the valence bands at the zone-boundary point k = (0, 0, 0.5) in the minority spin to the bottom of the conduction bands at a point near k = (0.27, 0.37, −0.37) in the other. The least direct gap within one spin lies at the zone-boundary point k = (0, 0.5, −0.5). Here k is in the reciprocal axes of the conventional cell."]}, "run_times": {"relaxation_and_ground_state": ["The learned potential PET-OMat, first guess at the structure, which DFT may not use (36 atoms): 11 s on 4 vCPUs (AMD EPYC).", "r²SCAN+U single point, 7 runs (36 atoms, spin-polarised): from 44 s to 10 min (both of those: 3×3×3 k-mesh) on 4 vCPUs, summing to 22 min.", "r²SCAN+U single point (36 atoms, 3×3×3 k-mesh, spin-polarised): 55 s on 16 vCPUs (AMD EPYC).", "r²SCAN+U search for the lowest filling of the orbitals, 2 runs (36 atoms, spin-polarised, light settings): 2.3 min (8 k-points) and 9.2 min (9 k-points) on 4 vCPUs (AMD EPYC).", "r²SCAN+U search for the lowest filling of the orbitals (72 atoms, 4 k-points, spin-polarised, light settings): 51 s on 16 vCPUs (AMD EPYC).", "r²SCAN+U relaxation (36 atoms, 50 k-points, spin-polarised, 9 steps): 3.8 min on 4 vCPUs (Intel Xeon 6975P-C).", "r²SCAN+U single point, 21 runs (spin-polarised, light settings): from 38 s (36 atoms, 50 k-points) to 12 min (72 atoms, 32 k-points) on 16 vCPUs (AMD EPYC), summing to 51 min.", "r²SCAN+U single point, 105 runs (spin-polarised): from 17 s (36 atoms, 50 k-points, light settings) to 8.7 min (72 atoms, 72 k-points) on 16 vCPUs, summing to 2.5 h.", "r²SCAN+U relaxation, 11 runs (spin-polarised): from 52 s (36 atoms, 50 k-points, 8 steps) to 9.1 min (72 atoms, 24 k-points, 14 steps) on 16 vCPUs (AMD EPYC), summing to 47 min.", "r²SCAN+U single point with band energies, 4 runs (36 atoms, spin-polarised): from 40 s (3×3×3 k-mesh, bands at 19 k-points) to 3.9 min (108 k-points, bands at 180 k-points) on 16 vCPUs (AMD EPYC), summing to 8.8 min.", "r²SCAN+U+SOC single point with band energies (36 atoms, 3×3×3 k-mesh, bands at 19 k-points): 2.2 min on 16 vCPUs (AMD EPYC).", "Together these used 72 vCPU-hours."]}}